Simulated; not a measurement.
{"formula": "TlBi3O4Cl2", "space_group": "Amm2", "property": "orbital make-up of the electronic states", "method": {"name": "r²SCAN+rVV10, with Löwdin's projections of the states", "program": "our DFT code", "known_error": "In our tests on 61 crystals, our DFT code and VASP agreed within 0.05 eV on a centre and 1 point on a share nine times in ten, but another choice of orbitals often changes a share by 10 to 60% of itself, and typically moves a centre by 0.1 eV, or by 0.3 for an early metal's d and 0.7 for a metal's p."}, "notes": ["Our DFT code projects the states on free atoms' orbitals, made orthogonal by Löwdin's method, and our own script averages over energy, so counts and shares are approximate.", "A shell's centre is the mean energy of the middle 80% of its filled states, over all its element's atoms, and its marks are the means around their 10% and 90% points. Its count includes its share of the bonds, so a formally empty shell has one too.", "What a shell has below the lowest energy that is counted, as in the 2s bands of N, O and F, is left out, so its count can be short.", "Energies are from the valence-band top, and states are counted down to −12 eV, or −17 for Tl 6s and Bi 6s. A shell may have gaps between its marks, so its centre is a mean and needn't be a level. Weight in a distant band can pull a mark far out, and the centre too.", "The shares of the highest filled and the lowest empty state are means over any states that are degenerate with them. Those within 0.3 eV can differ, since a flatter band nearby can outweigh that state.", "The rest of the states lies in shells that aren't named, such as most elements' outer s, or in no orbital, as between the atoms.", "These states are calculated without spin–orbit coupling, which would split Bi 6p and Tl 6p.", "The remaining notes are on the crystal's structure and ground state.", "The gap in r²SCAN+rVV10 is typically 20 to 30% too narrow, by our tests.", "With spin–orbit coupling a gap in r²SCAN+rVV10 is usually too narrow, so it needn't be nearer the real one than the gap without."], "structure": {"cell": {"a": 5.56, "b": 5.54, "c": 12.682}, "sites": [["Tl", "2a", 0, 0, 0], ["Bi", "2a", 0, 0, 0.2784], ["Bi", "2b", 0.5, 0, 0.4565], ["Bi", "2b", 0.5, 0, 0.7791], ["O", "8f", 0.2607, 0.24, 0.3673], ["Cl", "2a", 0, 0, 0.6511], ["Cl", "2b", 0.5, 0, 0.1385]], "relaxed_in": "r²SCAN+rVV10", "starting_structure": "a calculated one, made by putting other elements into a structure from the Materials Project or the Crystallography Open Database and relaxing it with the learned potential PET-OMat"}, "values": {"filled_shells": {"Tl 6s": {"electrons_per_atom": 1.9, "centre_eV": -2.84, "lower_mark_eV": -5.3, "upper_mark_eV": -0.2}, "Tl 6p": {"electrons_per_atom": 0.7, "centre_eV": -3.05, "lower_mark_eV": -6.0, "upper_mark_eV": -1.1}, "Bi 6s": {"electrons_per_atom": 1.7, "centre_eV": -8.88, "lower_mark_eV": -10.6, "upper_mark_eV": -1.8}, "Bi 6p": {"electrons_per_atom": 1.4, "centre_eV": -3.87, "lower_mark_eV": -5.3, "upper_mark_eV": -1.8}, "O 2p": {"electrons_per_atom": 4.9, "centre_eV": -3.05, "lower_mark_eV": -6.4, "upper_mark_eV": -1.2}, "Cl 3p": {"electrons_per_atom": 5.6, "centre_eV": -2.33, "lower_mark_eV": -4.0, "upper_mark_eV": -1.4}}, "shares_within_0.3_eV_of_the_valence_band_top_percent": {"Tl 6s": 38, "O 2p": 34, "Cl 3p": 20, "Tl 6p": 3, "Bi 6s": 2, "Bi 6p": 1, "the rest": 2}, "shares_within_0.3_eV_of_the_conduction_band_bottom_percent": {"Bi 6p": 68, "Tl 6p": 7, "O 2p": 4, "Tl 6s": 2, "Cl 3p": 2, "Bi 6s": 2, "the rest": 17}, "shares_of_the_highest_filled_state_percent": {"Tl 6s": 39, "O 2p": 30, "Cl 3p": 26, "Tl 6p": 3, "Bi 6p": 1, "Bi 6s": 1, "the rest": 2}, "shares_of_the_lowest_empty_state_percent": {"Bi 6p": 70, "Tl 6p": 7, "Tl 6s": 1, "O 2p": 1, "Bi 6s": 1, "Cl 3p": 1, "the rest": 19}}, "ground_state": {"method": "r²SCAN+rVV10", "program": "our DFT code", "energy_above_hull_meV_per_atom": 0, "magnetic_order": "none"}, "run_times": {"this_property": ["Our DFT code, r²SCAN+rVV10 single point with density of states (10 atoms, 5×5×5 k-mesh, 1,210-point k-mesh for the density of states): 39 s on 16 vCPUs (Intel Xeon)."]}}